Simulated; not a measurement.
{"formula": "MgTi2O5", "space_group": "Cmcm", "property": "relaxed structure and ground state", "method": {"name": "PBEsol", "program": "VASP 6.6.1", "in_general": "The crystal is relaxed with density functional theory in VASP, a plane-wave PAW code, using PBEsol, a GGA functional, with spin. DFT starts from a learned potential's guess (PET-MAD or PET-OMat) where that lies near the starting structure, and from the starting structure too where the guess goes far. A few collinear magnetic orders are tried wherever a moment survives, and the relaxation keeps the starting symmetry unless such an order lowers it. All this is at 0 K, for perfectly ordered crystals, without zero-point energy, spin–orbit coupling, a Hubbard U or long-range dispersion forces. VASP gives the energies, forces and stresses, and our own optimiser moves the atoms and the cell, with the stress corrected for the finite cutoff.", "caveats": ["Real samples have Mg and Ti partly exchanged. This is the fully ordered structure."]}, "structure": {"cell": {"a": 3.724, "b": 9.71, "c": 9.999}, "sites": [["Mg", "4c", 0, 0.1969, 0.25], ["Ti", "8f", 0, 0.1329, 0.5665], ["O", "4c", 0, 0.7848, 0.25], ["O", "8f", 0, 0.0464, 0.1131], ["O", "8f", 0, 0.3137, 0.0616]], "relaxed_in": "PBEsol", "starting_structure": "a calculated one from the Materials Project", "before_relaxation": {"space_group": "Cmcm", "cell": {"a": 3.741, "b": 9.735, "c": 10.001}, "sites": [["Mg", "4c", 0, 0.1964, 0.25], ["Ti", "8f", 0, 0.1333, 0.5667], ["O", "4c", 0, 0.7832, 0.25], ["O", "8f", 0, 0.0469, 0.1132], ["O", "8f", 0, 0.3134, 0.0621]]}}, "values": {"volume_Å3_per_atom": 11.3, "density_g_per_cm3": 3.67, "formation_energy_eV_per_atom": -3.08, "band_gap_eV": 2.82, "least_direct_gap_eV": 2.87, "magnetic_order": "none"}, "notes_on_the_results": {"notes": ["Relaxed MgTi₂O₅: space group Cmcm, 16 atoms in the primitive cell, 11.30 Å³ per atom, 3.67 g/cm³", "Neighbours: Mg has 6 O (2 at 2.00, 2 at 2.05 and 2 at 2.20 Å). Ti has 6 O at 1.80 to 2.17 Å [TiO₆ octahedron, uneven bonds, angles 77 to 105°]. O1 has 2 Ti at 2.00 Å and 2 Mg at 2.05 Å. O2 has 2 Ti at 1.80 and 1.98 Å and 1 Mg at 2.00 Å. O3 has 3 Ti (2 at 1.93 and 1 at 2.17 Å, the nearest two 149° apart) and 1 Mg at 2.20 Å. The shortest Ti–Ti distance is 2.90 Å, Mg–Ti 3.09 Å and Mg–Mg 3.72 Å.", "Formation energy: −3.080 eV per atom, from hcp Mg (space group P6_3/mmc), ω-Ti (space group P6/mmm; PBEsol puts this form 14 meV per atom lower than hcp Ti) and O₂ molecules.", "Magnetism: no moments survive from a start with parallel spins.", "Band gap (PBEsol): 2.82 eV, indirect, from Γ to the zone-boundary point k = (0, 1, 0). The least direct gap is 2.87 eV, at Γ. Here k is in the reciprocal axes of the conventional cell."]}, "run_times": {"this_calculation": ["VASP, PBEsol single point, 2 runs (16 atoms): 51 s (108 k-points) and 66 s (24 k-points, spin-polarised, light settings) on 32 vCPUs.", "The learned potential PET-OMat, finite-difference Hessian to precondition DFT's relaxation (16 atoms): 10 s on 4 vCPUs (AMD EPYC).", "VASP, PBEsol relaxation (16 atoms, 24 k-points, 3 steps): 67 s on 32 vCPUs (Intel Xeon).", "VASP, PBEsol single point with band energies (16 atoms, 48 k-points, bands at 93 k-points): 98 s on 32 vCPUs (Intel Xeon).", "Together these used 2.5 vCPU-hours."]}}